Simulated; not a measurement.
{"formula": "V4MnFe", "space_group": "C2/m", "property": "altermagnetism and spin splitting", "method": {"name": "r²SCAN", "program": "dft", "known_error": "Its classing of a given order agreed with a second analysis for all 137 antiferromagnets in our tests, so it is as sure as the calculated order and structure."}, "notes": ["In the calculated order, spins are opposed in all of the Mn–V2 pairs at 2.54 Å and in all of the Fe–V2 pairs at 2.54 Å. An element's sites are numbered as they come in the structure. The real crystal's pattern can be another.", "The remaining notes are on the crystal's structure and ground state.", "r²SCAN puts the magnetic metals Cr, Fe and Co too low in energy beside many of their compounds, so one that has been made can seem unstable, most of all where that element is among its competing phases.", "r²SCAN can give a metal moments that are too large, or that the real one lacks, and can choose the wrong order."], "structure": {"cell": {"a": 9.332, "b": 2.938, "c": 5.901, "beta": 108.44}, "sites": [["V", "4i", 0.3355, 0, 0.6681], ["V", "4i", 0.3364, 0, 0.1678], ["Mn", "2a", 0, 0, 0], ["Fe", "2c", 0, 0, 0.5]], "relaxed_in": "r²SCAN", "starting_structure": "a calculated one from the Alexandria database"}, "values": {"is_altermagnet": false, "largest_spin_moment_within_a_sphere_μB": 2.15}, "ground_state": {"method": "r²SCAN", "program": "dft", "energy_above_hull_meV_per_atom": 14, "magnetic_order": "antiferromagnetic"}, "notes_on_the_results": {"notes": ["It isn't an altermagnet, since a translation takes one spin's atoms to the other's, which makes the two spins' bands the same at every k-point. None of the orders that were searched is one."]}}